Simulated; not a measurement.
{"material": "amorphous Al₇₇La₂₃ oxide", "nominal_atomic_percent": {"Al": 30.8, "La": 9.2, "O": 60.0}, "how_its_cells_were_made": "The learned potential PET-MAD-S 1.6 cooled 6 melts of about 100 atoms (starting temperature 3400 to 4200 K) at 74 to 92 K/ps, with its pressure corrected to DFT's, to 45% of their starting temperature, and then to 300 K in a few ps. VASP, in r²SCAN+rVV10 without spin, then relaxed each glass's atoms and volume at 0 K. Springs kept the hot anions from pairing. So fast a quench leaves more disorder than a real glass has, and the composition may really crystallise or unmix.", "cell": "Number 1 of 6. One cell's values scatter about the glass's.", "atoms_in_the_cell": {"Al": 31, "La": 9, "O": 60}, "structure": {"method": "A learned potential's quench, last relaxed in r²SCAN+rVV10 by our DFT code.", "cubic_cell_side_angstrom": 10.667, "positions_angstrom": {"Al": [[4.6, 10.33, 9.87], [10.49, 1.2, 6.37], [8.48, 4.17, 4.97], [1.35, 9.69, 5.04], [7.13, 0.55, 2.26], [5.18, 2.26, 0.64], [2.74, 9.46, 7.4], [0.38, 6.46, 4.8], [2.29, 3.33, 10.66], [5.55, 6.37, 2.74], [2.75, 5.09, 5.07], [6.12, 5.09, 0.33], [0.73, 5.52, 9.15], [10.05, 8.63, 6.88], [0.56, 6.03, 1.27], [8.81, 5.53, 2.7], [0.93, 2.4, 8.64], [8.57, 6.69, 10.39], [0.36, 8.35, 9.42], [5.5, 5.0, 5.86], [9.55, 0.82, 2.95], [3.77, 4.63, 8.46], [7.91, 6.32, 7.25], [9.79, 8.66, 1.44], [1.45, 2.0, 3.87], [2.55, 7.51, 2.95], [6.65, 2.14, 9.04], [9.23, 3.48, 7.66], [8.99, 0.05, 8.24], [2.03, 7.03, 7.41], [6.59, 8.54, 0.69]], "La": [[4.41, 10.08, 3.78], [8.17, 8.57, 4.27], [1.66, 0.2, 1.26], [5.9, 8.56, 7.38], [3.65, 1.82, 6.78], [7.06, 1.36, 5.93], [4.53, 3.14, 3.39], [3.65, 7.31, 10.5], [9.14, 3.18, 0.7]], "O": [[0.28, 7.09, 7.95], [6.56, 9.56, 2.12], [4.29, 7.63, 2.91], [10.4, 6.61, 10.28], [5.85, 6.96, 0.9], [5.49, 1.11, 10.06], [6.69, 3.84, 5.31], [9.89, 9.78, 2.75], [1.36, 1.93, 6.99], [8.0, 0.63, 3.83], [4.84, 5.3, 9.68], [6.39, 3.31, 10.63], [0.01, 8.19, 5.12], [8.27, 3.85, 3.2], [4.47, 5.4, 4.43], [2.45, 5.85, 8.65], [5.7, 1.5, 2.13], [2.09, 8.5, 8.97], [8.32, 8.29, 0.47], [3.56, 9.91, 0.53], [7.71, 6.64, 8.93], [5.63, 2.53, 7.67], [0.2, 1.93, 2.6], [3.56, 2.77, 1.0], [9.55, 5.62, 4.46], [8.69, 4.88, 6.75], [5.02, 1.45, 4.92], [5.69, 8.95, 9.87], [5.31, 4.81, 1.91], [6.26, 9.56, 5.39], [2.79, 3.2, 8.93], [6.24, 6.35, 6.65], [2.07, 9.1, 3.5], [3.01, 10.25, 5.73], [10.28, 4.72, 1.86], [2.31, 3.41, 4.57], [8.17, 3.04, 8.94], [0.3, 9.2, 0.3], [1.95, 7.16, 1.35], [7.95, 5.39, 0.74], [9.93, 7.1, 2.22], [0.54, 0.69, 4.79], [9.68, 9.18, 8.64], [1.03, 9.49, 6.86], [2.8, 1.16, 3.14], [0.05, 4.01, 8.53], [3.96, 10.42, 8.23], [10.08, 1.42, 8.26], [9.29, 10.45, 6.45], [1.05, 2.07, 10.4], [9.33, 2.63, 5.99], [7.32, 0.5, 8.3], [3.94, 4.53, 6.69], [1.81, 6.13, 3.75], [1.49, 4.88, 0.09], [3.52, 7.88, 6.97], [8.44, 7.85, 6.55], [7.24, 6.61, 3.29], [8.56, 1.05, 1.39], [1.54, 5.91, 6.1]]}}, "density": {"method": "The volume that VASP's r²SCAN+rVV10 gave after the learned potential's quench.", "known_error": "It was 4% from the measured density (root mean square) in 45 oxide glasses and dense films.", "g_per_cm3": 4.17}, "thermal_conductivity": {"method": "Calculated by the harmonic theory of Allen and Feldman, in r²SCAN+rVV10 without spin, by our plane-wave PAW DFT code. That relaxed the cell's atoms again at its volume, to 0.003 eV/Å, and found its force constants by perturbation theory, at 500 eV and Γ. They were interpolated to 4×4×4 wavevectors, with the long-ranged forces of the Born charges. A mode's diffusivity sums its couplings to the others by the heat flux, and we gave that sum's delta function a Gaussian's standard deviation of 1.3 meV, which is four spacings of the lower half of the modes. The modes have Bose–Einstein statistics, and the structure is frozen at every temperature. Anharmonicity, the long free paths of sound waves, any electrons' heat and a film's interfaces are left out.", "known_error": "It usually reads low, and it failed its check on films. For about 55 bulk oxide glasses at room temperature, it gave a median 0.8 of the measured value, and 0.65 to 1.1 for eight in ten. About a quarter of those were measured as diffusivities, which we multiplied by our own heat capacities. For 19 oxide and nitride films the median was 0.8 too, but that range was 0.5 to 1.6, and it predicted the changes between one laboratory's films no better than assuming none. In–Zn and In–Ga–Zn oxides read 0.45 to 0.75, and no oxide of Hf or Zr could be checked. Other temperatures are nearly unchecked, and the cold values can be much lower still, as Si₃N₄'s was at 100 K.", "at_300_k_w_per_m_k": 1.05, "along_x_y_and_z_at_300_k_w_per_m_k": [1.1, 1.01, 1.03], "by_temperature_w_per_m_k": {"100 K": 0.442, "150 K": 0.663, "200 K": 0.832, "250 K": 0.956, "300 K": 1.05, "400 K": 1.16, "500 K": 1.23, "600 K": 1.27}}, "dielectric_response": {"method": "Perturbation theory in r²SCAN+rVV10 by our DFT code, on a shifted 2×2×2 mesh, with the ions' part from the harmonic modes at Γ. One soft mode can dominate that part in a cell.", "known_error": "These weren't themselves checked against measurements. In 356 oxide cells both constants were a median 2% above those of a method in VASP, whose static constant erred by about 25% against measured oxides. That one was 1.6 to 1.8 times too high for five of nine films with much La or Zr, and only 0.4 to 0.6 of the four highest measured constants, those of Nb₂O₅, SrTa₂O₆, LaLuO₃ and a bismuth borate.", "electronic_dielectric_constant": 3.21, "static_dielectric_constant": 13.7, "mean_born_charges_e": {"Al": 2.76, "La": 3.92, "O": -2.01}}, "run_times": ["r²SCAN+rVV10 relaxation, perturbation theory with a field and Allen–Feldman sums in our DFT code (100 atoms): 395 s on 16 vCPUs (AMD EPYC)."]}